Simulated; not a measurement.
{"material": "amorphous Ba₀.₇Ta₀.₃O₁.₄₅ on Si₃Ge", "family": "amorphous insulators on silicon, germanium and other cubic channels", "design": {"channel": "Si3Ge", "host": "Ba", "guest": "Ta", "share": 0.3, "nitrogen": 0}, "what": "one periodic stack of amorphous Ba₀.₇Ta₀.₃O₁.₄₅ and Si₃Ge(001), with two interfaces", "formula": "Ba28Ta12Ge24O74Si64", "method": "A stack is periodic, with two abrupt interfaces on Si₃Ge(001), and has no native oxide, interlayer, hydrogen or fixed charge. The insulator has just enough extra anions to take the electrons of the faces' cut bonds. The channel is an unstrained, ordered cell of eight atoms, and not a random alloy. The insulator was melted and quenched between the faces by the learned potential PET-MAD, with every mass set to 25 u, under restraints that keep the channel whole, its back bonds free of anions, the anions apart and the film unpolarised. Then r²SCAN relaxed it for up to about eight steps at one k-point, with the channel's inner planes held, and lined up the two sides by the potentials at their atoms. The insulator's edges are medians over 6 cells of the glass alone, which PET-MAD quenched and r²SCAN relaxed. They are from PBE0 with 1/ε∞ of exact exchange, in one snapshot of PET-MAD's zero-point and 300 K vibrations. The channel's edges are HSE06's at r²SCAN's lattice, with the valence edge raised as spin–orbit coupling raises r²SCAN's. The code is our DFT code, but for the channel's lattice and spin–orbit shift and the glass's ε∞, which are VASP's.", "check_against_measurements": {"summary": "This method failed its check, against internal photoemission from one group on 12 channels and photoemission from seven groups on silicon. Between channels, a change in the insulator's conduction edge over the channel's valence edge was 0.68 eV off (root mean square), where 0.5 was allowed and predicting no change gives 0.70. A change of insulator was 0.69 eV off for electrons, against 0.64, and 0.87 for holes, against 0.92. Without silica, both were about twice as far off as predicting no change. Against internal photoemission, the conduction edges of insulators other than silica lay 0.5 eV too low on silicon, on average, and 0.5 eV too high on germanium. Barriers for holes were 0.7 eV too high on average, and Al₂O₃'s and HfO₂'s on silicon 0.9 to 2.3 eV too high. Nine of the alloy channels weren't compared, SiGe among them. The channel's gap, which the barrier for electrons subtracts, is unchecked, as are the density, the permittivity and the bonds.", "properties": {}}, "caveats": ["The potential feels no long-range field, and it sets where the ions near the interface end up, and so the interface's dipole. Melting eight pairs again in r²SCAN moved their mean barriers by up to 0.7 eV, and the standard errors leave that out.", "A stack has a gap if r²SCAN gives it over 0.3 eV at its one k-point. The others are averaged in, and the mean is unsound if they are the majority.", "By our own rule, a cell is partly crystallised if its cations' strongest Bragg peak is over half a perfect crystal's. Glassy ones have 0.15 to 0.4 of it, and some lie between.", "The hybrid's gaps of these glasses can miss those of real films by about 2 eV either way. Silica's is 9.9 eV against a measured 8.9 (Afanas'ev and Stesmans, 2000)."], "this_stack": {"electron_barrier_ev": 1.39, "hole_barrier_ev": 2.804, "r2scan_gap_at_one_k_point_ev": 1.023}, "mean_of_all_stacks": {"electron_barrier_ev": 1.766, "hole_barrier_ev": 2.428, "percent_with_a_gap": 80.0}, "partly_crystallised": false, "strongest_bragg_peak_of_the_cations": 0.302, "mean_atom_of_the_channel_faces": {"bonds_to_insulator_anions": 2.0, "bonds_to_insulator_cations": 0.0, "bonds_along_the_face": 0.0, "share_with_under_four_bonds": 0.0}, "largest_force_left_ev_angstrom": 0.082, "quench_ps": 13.8, "structure_from_learned_potential": {"lattice_angstrom": [[10.99, 0.0, 0.0], [0.0, 10.99, 0.0], [0.0, 0.0, 34.237]], "sites_fractional": [["Si", 0.9893, 0.9771, 0.403], ["Si", 0.2744, 0.2656, 0.4068], ["Si", 0.0145, 0.5176, 0.3997], ["Si", 0.2318, 0.7183, 0.4041], ["Si", 0.5281, 0.0231, 0.4057], ["Si", 0.7343, 0.2364, 0.4026], ["Si", 0.4765, 0.4822, 0.4024], ["Si", 0.7745, 0.7698, 0.4052], ["Ge", 0.1268, 0.3667, 0.3647], ["Si", 0.3819, 0.127, 0.3649], ["Ge", 0.1294, 0.8674, 0.3633], ["Si", 0.3739, 0.6227, 0.3622], ["Ge", 0.6208, 0.3741, 0.3626], ["Si", 0.8795, 0.1248, 0.3642], ["Ge", 0.6258, 0.8734, 0.365], ["Si", 0.8763, 0.6308, 0.3618], ["Si", 0.9995, 0.2485, 0.3226], ["Ge", 0.254, 0.0017, 0.3233], ["Si", 0.0006, 0.7507, 0.3208], ["Ge", 0.2485, 0.4977, 0.3214], ["Si", 0.4985, 0.2481, 0.3213], ["Ge", 0.7514, 0.0007, 0.3222], ["Si", 0.4995, 0.7502, 0.3229], ["Ge", 0.7506, 0.5016, 0.3221], ["Si", 0.1236, 0.1264, 0.2809], ["Si", 0.3764, 0.3736, 0.2809], ["Si", 0.1236, 0.6264, 0.2809], ["Si", 0.3764, 0.8736, 0.2809], ["Si", 0.6236, 0.1264, 0.2809], ["Si", 0.8764, 0.3736, 0.2809], ["Si", 0.6236, 0.6264, 0.2809], ["Si", 0.8764, 0.8736, 0.2809], ["Si", 0.9986, 0.0014, 0.2416], ["Si", 0.2514, 0.2486, 0.2416], ["Si", 0.9986, 0.5014, 0.2416], ["Si", 0.2514, 0.7486, 0.2416], ["Si", 0.4986, 0.0014, 0.2416], ["Si", 0.7514, 0.2486, 0.2416], ["Si", 0.4986, 0.5014, 0.2416], ["Si", 0.7514, 0.7486, 0.2416], ["Ge", 0.1236, 0.3736, 0.2015], ["Si", 0.3764, 0.1264, 0.2015], ["Ge", 0.1236, 0.8736, 0.2015], ["Si", 0.3764, 0.6264, 0.2015], ["Ge", 0.6236, 0.3736, 0.2015], ["Si", 0.8764, 0.1264, 0.2015], ["Ge", 0.6236, 0.8736, 0.2015], ["Si", 0.8764, 0.6264, 0.2015], ["Si", 0.9986, 0.2486, 0.1605], ["Ge", 0.2514, 0.0014, 0.1605], ["Si", 0.9986, 0.7486, 0.1605], ["Ge", 0.2514, 0.5014, 0.1605], ["Si", 0.4986, 0.2486, 0.1605], ["Ge", 0.7514, 0.0014, 0.1605], ["Si", 0.4986, 0.7486, 0.1605], ["Ge", 0.7514, 0.5014, 0.1605], ["Si", 0.1236, 0.1264, 0.1204], ["Si", 0.3764, 0.3736, 0.1204], ["Si", 0.1236, 0.6264, 0.1204], ["Si", 0.3764, 0.8736, 0.1204], ["Si", 0.6236, 0.1264, 0.1204], ["Si", 0.8764, 0.3736, 0.1204], ["Si", 0.6236, 0.6264, 0.1204], ["Si", 0.8764, 0.8736, 0.1204], ["Si", 0.9989, 0.002, 0.0803], ["Si", 0.2514, 0.2478, 0.0806], ["Si", 0.0007, 0.5003, 0.0812], ["Si", 0.2498, 0.7515, 0.0816], ["Si", 0.4979, 0.0008, 0.0814], ["Si", 0.7504, 0.2498, 0.0808], ["Si", 0.4977, 0.5031, 0.0807], ["Si", 0.7479, 0.7511, 0.0812], ["Ge", 0.1256, 0.3712, 0.0404], ["Si", 0.3774, 0.1263, 0.0407], ["Ge", 0.1213, 0.8726, 0.0405], ["Si", 0.3777, 0.633, 0.0417], ["Ge", 0.6198, 0.3747, 0.0408], ["Si", 0.8776, 0.1282, 0.0404], ["Ge", 0.6174, 0.8699, 0.0408], ["Si", 0.8753, 0.629, 0.043], ["Si", 0.9807, 0.2709, 0.0006], ["Ge", 0.2663, 0.9847, 0.9988], ["Si", 0.0099, 0.7301, 0.002], ["Ge", 0.2407, 0.5193, 0.0011], ["Si", 0.5156, 0.2332, 0.0008], ["Ge", 0.7307, 0.0141, 0.0018], ["Si", 0.481, 0.7645, 0.9982], ["Ge", 0.7663, 0.4901, 0.0021], ["O", 0.2924, 0.5074, 0.9529], ["O", 0.0275, 0.8676, 0.8643], ["Ta", 0.1397, 0.6005, 0.8457], ["Ba", 0.8088, 0.5688, 0.5746], ["O", 0.2428, 0.969, 0.7138], ["O", 0.938, 0.8767, 0.6857], ["Ba", 0.2223, 0.0261, 0.6339], ["Ta", 0.8685, 0.8541, 0.6361], ["Ba", 0.7357, 0.8414, 0.7287], ["Ba", 0.7718, 0.1727, 0.6017], ["Ba", 0.3426, 0.2893, 0.8049], ["O", 0.9214, 0.0303, 0.8093], ["Ta", 0.496, 0.4739, 0.5801], ["O", 0.4229, 0.4161, 0.5351], ["O", 0.5638, 0.6269, 0.5731], ["O", 0.6601, 0.5778, 0.866], ["O", 0.8783, 0.3736, 0.9904], ["O", 0.0951, 0.1622, 0.8769], ["O", 0.4346, 0.12, 0.7333], ["O", 0.5954, 0.89, 0.8752], ["O", 0.5894, 0.2645, 0.7856], ["Ba", 0.8181, 0.0644, 0.4805], ["O", 0.2254, 0.4654, 0.8315], ["O", 0.474, 0.8909, 0.5369], ["Ba", 0.3573, 0.3662, 0.6773], ["Ba", 0.5107, 0.7338, 0.8332], ["Ba", 0.8983, 0.3913, 0.9091], ["O", 0.7998, 0.8057, 0.8039], ["O", 0.7327, 0.9535, 0.6299], ["O", 0.3657, 0.4835, 0.6143], ["O", 0.126, 0.0492, 0.549], ["O", 0.2367, 0.2177, 0.4492], ["O", 0.2602, 0.7163, 0.8575], ["Ba", 0.5388, 0.3108, 0.4815], ["Ba", 0.1986, 0.7439, 0.9308], ["Ba", 0.5199, 0.7368, 0.4769], ["O", 0.616, 0.1291, 0.9898], ["O", 0.2778, 0.7637, 0.4459], ["O", 0.971, 0.7892, 0.9612], ["Ba", 0.9957, 0.7194, 0.4775], ["Ta", 0.4609, 0.6181, 0.7328], ["Ba", 0.1394, 0.7439, 0.7054], ["O", 0.3799, 0.8668, 0.9832], ["O", 0.7411, 0.7282, 0.4486], ["O", 0.6067, 0.6366, 0.7601], ["O", 0.3537, 0.7509, 0.7422], ["O", 0.9131, 0.3887, 0.6278], ["O", 0.7778, 0.2916, 0.4448], ["Ta", 0.3957, 0.9382, 0.7362], ["Ta", 0.5932, 0.1878, 0.7382], ["O", 0.5008, 0.5973, 0.6814], ["O", 0.8783, 0.8779, 0.4132], ["Ba", 0.1826, 0.2694, 0.5203], ["O", 0.9591, 0.7637, 0.5951], ["O", 0.7386, 0.5252, 0.9529], ["O", 0.0307, 0.2308, 0.9587], ["O", 0.5382, 0.7058, 0.9598], ["Ta", 0.0232, 0.391, 0.67], ["Ta", 0.986, 0.1855, 0.8363], ["O", 0.7731, 0.7115, 0.6475], ["Ba", 0.6848, 0.0505, 0.8289], ["O", 0.9039, 0.9026, 0.5238], ["O", 0.011, 0.6623, 0.8135], ["O", 0.7149, 0.0724, 0.7435], ["Ta", 0.8745, 0.4003, 0.4876], ["Ta", 0.028, 0.9119, 0.5592], ["Ba", 0.7183, 0.4836, 0.673], ["O", 0.5283, 0.5273, 0.4432], ["O", 0.6029, 0.2963, 0.697], ["O", 0.521, 0.8888, 0.7038], ["O", 0.9492, 0.4788, 0.4405], ["Ba", 0.2479, 0.9926, 0.8403], ["Ta", 0.9628, 0.8507, 0.8137], ["O", 0.3825, 0.155, 0.8697], ["O", 0.7534, 0.9663, 0.9539], ["O", 0.6247, 0.3864, 0.6031], ["O", 0.2556, 0.8077, 0.6385], ["Ba", 0.5175, 0.8109, 0.6274], ["O", 0.3785, 0.3726, 0.4144], ["O", 0.4631, 0.2819, 0.9603], ["O", 0.0678, 0.5659, 0.8929], ["O", 0.3841, 0.4745, 0.7451], ["O", 0.1204, 0.2509, 0.6769], ["O", 0.4291, 0.9388, 0.7897], ["O", 0.1341, 0.7952, 0.5382], ["O", 0.7299, 0.4256, 0.5138], ["Ba", 0.2583, 0.9802, 0.4768], ["O", 0.1327, 0.5204, 0.6667], ["O", 0.9604, 0.5159, 0.5181], ["O", 0.1184, 0.6203, 0.4138], ["O", 0.2277, 0.0209, 0.9503], ["O", 0.114, 0.6265, 0.992], ["Ba", 0.1862, 0.6447, 0.5974], ["O", 0.4489, 0.0529, 0.6043], ["Ta", 0.4904, 0.0505, 0.5514], ["Ba", 0.7474, 0.7508, 0.918], ["Ba", 0.0345, 0.0803, 0.7359], ["O", 0.9186, 0.4173, 0.7109], ["O", 0.8495, 0.1552, 0.8726], ["Ba", 0.2494, 0.264, 0.9235], ["O", 0.0373, 0.0106, 0.4458], ["O", 0.3833, 0.1429, 0.5219], ["O", 0.1227, 0.1683, 0.7983], ["O", 0.6346, 0.1285, 0.418], ["O", 0.9742, 0.9891, 0.6097], ["O", 0.9429, 0.2597, 0.5071], ["O", 0.4817, 0.9669, 0.446], ["Ba", 0.5231, 0.4939, 0.9252], ["Ba", 0.972, 0.0199, 0.9266], ["O", 0.0671, 0.8689, 0.7717], ["Ba", 0.5056, 0.0312, 0.9232], ["Ba", 0.7907, 0.5323, 0.8082], ["O", 0.6472, 0.1135, 0.5406], ["O", 0.9405, 0.3491, 0.8321]]}, "structure_after_r2scan": {"lattice_angstrom": [[10.99, 0.0, 0.0], [0.0, 10.99, 0.0], [0.0, 0.0, 34.237]], "sites_fractional": [["Si", 0.9863, 0.9776, 0.4007], ["Si", 0.2745, 0.2653, 0.404], ["Si", 0.0143, 0.5147, 0.3981], ["Si", 0.231, 0.7154, 0.4024], ["Si", 0.5264, 0.0212, 0.4033], ["Si", 0.7335, 0.2344, 0.3996], ["Si", 0.4759, 0.4823, 0.4004], ["Si", 0.7728, 0.7692, 0.4034], ["Ge", 0.1247, 0.3647, 0.3637], ["Si", 0.3815, 0.1263, 0.3635], ["Ge", 0.1281, 0.8665, 0.3627], ["Si", 0.3737, 0.6227, 0.3609], ["Ge", 0.6211, 0.3748, 0.3615], ["Si", 0.8797, 0.125, 0.3625], ["Ge", 0.6237, 0.8709, 0.3637], ["Si", 0.8765, 0.6296, 0.3614], ["Si", 0.9989, 0.248, 0.3212], ["Ge", 0.2534, 0.001, 0.3224], ["Si", 0.9998, 0.7496, 0.3203], ["Ge", 0.2475, 0.4968, 0.3208], ["Si", 0.4988, 0.2481, 0.3205], ["Ge", 0.7509, 0.9999, 0.3214], ["Si", 0.4983, 0.7491, 0.3217], ["Ge", 0.7513, 0.502, 0.3213], ["Si", 0.1236, 0.1264, 0.2809], ["Si", 0.3764, 0.3736, 0.2809], ["Si", 0.1236, 0.6264, 0.2809], ["Si", 0.3764, 0.8736, 0.2809], ["Si", 0.6236, 0.1264, 0.2809], ["Si", 0.8764, 0.3736, 0.2809], ["Si", 0.6236, 0.6264, 0.2809], ["Si", 0.8764, 0.8736, 0.2809], ["Si", 0.9986, 0.0014, 0.2416], ["Si", 0.2514, 0.2486, 0.2416], ["Si", 0.9986, 0.5014, 0.2416], ["Si", 0.2514, 0.7486, 0.2416], ["Si", 0.4986, 0.0014, 0.2416], ["Si", 0.7514, 0.2486, 0.2416], ["Si", 0.4986, 0.5014, 0.2416], ["Si", 0.7514, 0.7486, 0.2416], ["Ge", 0.1236, 0.3736, 0.2015], ["Si", 0.3764, 0.1264, 0.2015], ["Ge", 0.1236, 0.8736, 0.2015], ["Si", 0.3764, 0.6264, 0.2015], ["Ge", 0.6236, 0.3736, 0.2015], ["Si", 0.8764, 0.1264, 0.2015], ["Ge", 0.6236, 0.8736, 0.2015], ["Si", 0.8764, 0.6264, 0.2015], ["Si", 0.9986, 0.2486, 0.1605], ["Ge", 0.2514, 0.0014, 0.1605], ["Si", 0.9986, 0.7486, 0.1605], ["Ge", 0.2514, 0.5014, 0.1605], ["Si", 0.4986, 0.2486, 0.1605], ["Ge", 0.7514, 0.0014, 0.1605], ["Si", 0.4986, 0.7486, 0.1605], ["Ge", 0.7514, 0.5014, 0.1605], ["Si", 0.1236, 0.1264, 0.1204], ["Si", 0.3764, 0.3736, 0.1204], ["Si", 0.1236, 0.6264, 0.1204], ["Si", 0.3764, 0.8736, 0.1204], ["Si", 0.6236, 0.1264, 0.1204], ["Si", 0.8764, 0.3736, 0.1204], ["Si", 0.6236, 0.6264, 0.1204], ["Si", 0.8764, 0.8736, 0.1204], ["Si", 0.9993, 0.0015, 0.0802], ["Si", 0.2516, 0.2477, 0.0806], ["Si", 0.0005, 0.5012, 0.0809], ["Si", 0.2493, 0.7522, 0.0814], ["Si", 0.4981, 0.0, 0.081], ["Si", 0.7498, 0.2507, 0.0805], ["Si", 0.4979, 0.5031, 0.0807], ["Si", 0.7485, 0.7506, 0.081], ["Ge", 0.1252, 0.3708, 0.0404], ["Si", 0.3778, 0.1269, 0.0403], ["Ge", 0.1206, 0.8724, 0.0395], ["Si", 0.3769, 0.6325, 0.0416], ["Ge", 0.6205, 0.3771, 0.04], ["Si", 0.8769, 0.1272, 0.0404], ["Ge", 0.6191, 0.8699, 0.0403], ["Si", 0.876, 0.6305, 0.042], ["Si", 0.9795, 0.2702, 0.0012], ["Ge", 0.2671, 0.9846, 0.9982], ["Si", 0.0108, 0.7301, 0.0001], ["Ge", 0.2388, 0.5192, 0.0013], ["Si", 0.5177, 0.2331, 0.0007], ["Ge", 0.7313, 0.0151, 0.0011], ["Si", 0.4805, 0.7646, 0.9985], ["Ge", 0.7693, 0.4906, 0.0009], ["O", 0.2914, 0.5037, 0.9529], ["O", 0.0182, 0.8958, 0.8577], ["Ta", 0.1336, 0.6253, 0.842], ["Ba", 0.799, 0.5745, 0.5692], ["O", 0.2284, 0.9711, 0.7095], ["O", 0.9214, 0.8838, 0.6795], ["Ba", 0.2134, 0.0332, 0.6294], ["Ta", 0.8561, 0.8624, 0.6294], ["Ba", 0.7282, 0.8509, 0.7253], ["Ba", 0.7831, 0.1825, 0.5899], ["Ba", 0.3254, 0.3024, 0.8048], ["O", 0.9035, 0.0468, 0.8027], ["Ta", 0.4891, 0.4734, 0.5742], ["O", 0.4147, 0.4077, 0.5306], ["O", 0.55, 0.6279, 0.5648], ["O", 0.6483, 0.5899, 0.864], ["O", 0.8791, 0.3732, 0.9889], ["O", 0.0849, 0.1889, 0.8758], ["O", 0.4254, 0.1183, 0.7216], ["O", 0.5816, 0.8993, 0.8734], ["O", 0.5602, 0.2527, 0.7832], ["Ba", 0.8083, 0.0574, 0.4757], ["O", 0.2194, 0.4986, 0.822], ["O", 0.4754, 0.8909, 0.5358], ["Ba", 0.3494, 0.3765, 0.6739], ["Ba", 0.5026, 0.7432, 0.8305], ["Ba", 0.9154, 0.396, 0.9096], ["O", 0.7805, 0.8206, 0.8022], ["O", 0.7252, 0.9654, 0.6198], ["O", 0.36, 0.4838, 0.6088], ["O", 0.122, 0.0479, 0.544], ["O", 0.2361, 0.2168, 0.4463], ["O", 0.2527, 0.7411, 0.8557], ["Ba", 0.5331, 0.3053, 0.4773], ["Ba", 0.2111, 0.7395, 0.9316], ["Ba", 0.5158, 0.7337, 0.4755], ["O", 0.619, 0.1309, 0.9884], ["O", 0.2785, 0.76, 0.4442], ["O", 0.9749, 0.7889, 0.9587], ["Ba", 0.9908, 0.7138, 0.4744], ["Ta", 0.4514, 0.6279, 0.7288], ["Ba", 0.1248, 0.7529, 0.6994], ["O", 0.3811, 0.8679, 0.9829], ["O", 0.7405, 0.7296, 0.4473], ["O", 0.5973, 0.6459, 0.7562], ["O", 0.3365, 0.7555, 0.7388], ["O", 0.9086, 0.4003, 0.6217], ["O", 0.7765, 0.2876, 0.4423], ["Ta", 0.3823, 0.9396, 0.7313], ["Ta", 0.5768, 0.1925, 0.7336], ["O", 0.4879, 0.6023, 0.6771], ["O", 0.8737, 0.8804, 0.4108], ["Ba", 0.1767, 0.2691, 0.5164], ["O", 0.9525, 0.7676, 0.5906], ["O", 0.7435, 0.5266, 0.9513], ["O", 0.0309, 0.2287, 0.9593], ["O", 0.5344, 0.706, 0.9592], ["Ta", 0.0143, 0.4021, 0.6648], ["Ta", 0.9746, 0.1927, 0.8344], ["O", 0.7553, 0.7214, 0.6391], ["Ba", 0.6684, 0.062, 0.8267], ["O", 0.8992, 0.9019, 0.5195], ["O", 0.9961, 0.6817, 0.8126], ["O", 0.7033, 0.0821, 0.7365], ["Ta", 0.8677, 0.3944, 0.4857], ["Ta", 0.0242, 0.911, 0.5546], ["Ba", 0.7058, 0.4917, 0.6675], ["O", 0.5269, 0.5261, 0.4416], ["O", 0.5885, 0.3151, 0.6968], ["O", 0.5088, 0.8804, 0.7003], ["O", 0.9493, 0.4722, 0.4388], ["Ba", 0.2448, 0.0035, 0.8407], ["Ta", 0.9438, 0.8694, 0.8089], ["O", 0.377, 0.167, 0.8693], ["O", 0.7537, 0.967, 0.953], ["O", 0.6214, 0.3932, 0.5981], ["O", 0.2418, 0.8143, 0.6324], ["Ba", 0.5119, 0.8161, 0.6214], ["O", 0.3765, 0.3736, 0.4119], ["O", 0.4649, 0.28, 0.9596], ["O", 0.0716, 0.5754, 0.8892], ["O", 0.3774, 0.4839, 0.7414], ["O", 0.1057, 0.2592, 0.6723], ["O", 0.4153, 0.9521, 0.7845], ["O", 0.128, 0.7926, 0.5331], ["O", 0.7219, 0.4263, 0.5101], ["Ba", 0.2536, 0.978, 0.4728], ["O", 0.1275, 0.5277, 0.6611], ["O", 0.9556, 0.5107, 0.5158], ["O", 0.1199, 0.6149, 0.4125], ["O", 0.2303, 0.0186, 0.9489], ["O", 0.111, 0.6225, 0.9898], ["Ba", 0.181, 0.6458, 0.5921], ["O", 0.4403, 0.0592, 0.6005], ["Ta", 0.4855, 0.0526, 0.5482], ["Ba", 0.74, 0.754, 0.9179], ["Ba", 0.0229, 0.0921, 0.7327], ["O", 0.9096, 0.4349, 0.705], ["O", 0.8429, 0.1522, 0.8703], ["Ba", 0.2486, 0.2626, 0.9263], ["O", 0.0325, 0.0128, 0.4437], ["O", 0.3756, 0.1378, 0.5179], ["O", 0.1146, 0.1702, 0.797], ["O", 0.6338, 0.1265, 0.4146], ["O", 0.968, 0.9936, 0.604], ["O", 0.9266, 0.2539, 0.5086], ["O", 0.4824, 0.9669, 0.4443], ["Ba", 0.526, 0.4918, 0.9263], ["Ba", 0.9701, 0.0229, 0.9252], ["O", 0.0324, 0.8744, 0.7629], ["Ba", 0.5004, 0.0342, 0.9242], ["Ba", 0.7827, 0.5485, 0.8071], ["O", 0.6392, 0.1197, 0.535], ["O", 0.9243, 0.353, 0.8285]]}, "definitions": "The barrier for holes is the channel's valence edge less the insulator's, and that for electrons is the insulator's conduction edge less the channel's. By our own rule, the glass's valence edge passes over one filled level for every 20 anions, which in oxides usually puts it 0.2 to 0.7 eV under the highest, and with nitrogen can put it further. Its conduction edge passes over up to as many empty levels that are spread over fewer than ten atoms.", "run_times": ["r²SCAN and HSE06 on the channel's crystal in our DFT code (8 atoms): 120 s on 16 vCPUs (Intel Xeon).", "melt, quench and vibrations of the glass with PET-MAD, 6 runs (98 atoms): 1,213 to 2,174 s each on 4 vCPUs (AMD EPYC, Intel Xeon).", "r²SCAN relaxation of the glass in our DFT code, 6 runs (98 atoms): 298 to 1,382 s each on 16 vCPUs (Intel Xeon).", "levels of the glass in our DFT code, once with HSE06 and twice with dielectric-dependent PBE0, 6 runs (98 atoms): 363 to 659 s each on 16 vCPUs (AMD EPYC, Intel Xeon).", "melt and quench of the insulator on the channel with PET-MAD, 10 runs (202 atoms): 482 to 1,589 s each on 16 vCPUs (AMD EPYC, Intel Xeon).", "r²SCAN relaxation of the stack in our DFT code, 10 runs (202 atoms): 162 to 813 s each on 16 vCPUs (AMD EPYC, Intel Xeon)."]}